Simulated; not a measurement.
{"material": "amorphous Al₀.₈Hf₀.₂O₁.₆ on monolayer MoSe₂", "family": "amorphous insulators on monolayer channels", "design": {"channel": "MoSe2", "host": "Al", "guest": "Hf", "share": 0.2, "nitrogen": 0}, "what": "band alignment of amorphous Al₀.₈Hf₀.₂O₁.₆ and monolayer MoSe₂, as the mean of 11 stacks", "method": "A stack is periodic, with one perfect trigonal prismatic sheet of 12 formula units between the two faces of a film of the insulator. The film was melted and quenched alone by the learned potential PET-MAD, with every mass set to 25 u, and four hydrogens on each face, which extra anions balance (two H₂O in an oxide). Restraints kept it within 21 Å, the anions apart, and each hydrogen on an anion near its face. That potential, with D3's dispersion, laid the sheet on the film and set the stack's height. Then r²SCAN+rVV10 relaxed its atoms for up to about eight steps at Γ, and r²SCAN at one other k-point lined up the sheet and the film's middle by the potentials at their atoms. The insulator's edges are medians over 6 cells of the glass alone, which PET-MAD quenched and r²SCAN relaxed. They are from PBE0 with 1/ε∞ of exact exchange, in one snapshot of PET-MAD's zero-point and 300 K vibrations. The sheet is cut from the 2H crystal, as r²SCAN+rVV10 relaxes that. Its edges are the free sheet's in HSE06, each moved as spin–orbit coupling moves r²SCAN's. The code is our DFT code, but for the crystal, the spin–orbit shifts and the glass's ε∞, which are VASP's. VASP is version 6.6.1, in our patched build r9 for the channel, and our patched build r10 for the permittivity. Stacks and cells of the glass are tested by their structures, with limits of our own, and those that fail are left out of the means. A stack fails if its film flew apart in the melt, if its film is polarised, if it holds a molecule of N₂, or if it partly crystallised. A cell of the glass fails for either of the last two reasons, and also counts as partly crystallised if neighbouring cations' bond-order vectors q₆ overlap by over 0.5 on average. One with a bond between two anions is also run in r²SCAN on 2×2×2 k-points, and fails unless it has a gap of at least 0.5 eV there. Any that fail several tests are counted under only one. The method's own check against measurements was made without these tests. A film counts as polarised if its ions' formal charges, such as −2 for O, add up to a dipole of over 15 e Å, or if its potential varies by over 1 eV with depth. That potential is r²SCAN's at the atoms, less the bulk glass's, averaged over each of six layers 3 Å deep, and without the part that the two surfaces share in the median of this design's films. PET-MAD gives forces in two ways, as the gradient of its energy and by a quicker direct prediction, which needn't agree with it. The glass alone was quenched with the gradient. The stacks, and the glasses in the method's own check against measurements, were quenched with the direct forces. The optical permittivity is from r²SCAN in VASP.", "check_against_measurements": {"summary": "This method failed its check, against 20 barriers for holes by photoemission on MoS₂ and WS₂ of one or more layers. A change of insulator was 1.31 eV off (root mean square), where 0.5 was allowed and predicting no change gives 1.28. The values were 1.0 eV off, and the worst, one each of TiO₂ and ZnO, 2.5 eV. Three changes of channel on silica were 0.95 eV off, against 0.57. Six conduction edges by internal photoemission were from 0.4 eV too low to 1.4 eV too high. These figures are from before hydrogen was tethered to the anions in the melt. The channel's gap, which the barrier for electrons subtracts, is unchecked, as are the density, the permittivity and the bonds.", "properties": {}}, "caveats": ["A stack has a gap if r²SCAN gives it over 0.3 eV at its one k-point. The others are averaged in, and the mean is unsound if they are the majority.", "By our own rule, a cell is partly crystallised if its cations' strongest Bragg peak is over half a perfect crystal's. Glassy ones have 0.15 to 0.4 of it, and some lie between.", "The hybrid's gaps of these glasses can miss those of real films by about 2 eV either way. Silica's is 9.9 eV against a measured 8.9 (Afanas'ev and Stesmans, 2000).", "The quick quench leaves defects in some films, such as molecules of water, or silicon with under four anions."], "caution": "Some of these results are doubtful; see the notes after them.", "percent_of_stacks_with_a_gap": 100.0, "channel_gap_ev": 1.799, "values": {"electron_barrier_ev": 2.076, "hole_barrier_ev": 3.162, "insulator_gap_ev": 7.037, "density_g_cm3": 4.668, "optical_permittivity": 3.088}, "standard_errors_of_sampling": {"electron_barrier_ev": 0.102, "hole_barrier_ev": 0.106, "insulator_gap_ev": 0.037, "density_g_cm3": 0.026, "optical_permittivity": 0.014}, "standard_deviation_between_stacks_ev": 0.327, "with_the_glass_edges_from": {"r2scan": {"electron_barrier_ev": 1.352, "hole_barrier_ev": 1.528}, "hse06": {"electron_barrier_ev": 1.598, "hole_barrier_ev": 2.357}, "dielectric_dependent_pbe0_at_rest": {"electron_barrier_ev": 2.183, "hole_barrier_ev": 3.267}}, "tests_of_the_structures": {"stacks": {"calculated": 16, "passed": 11, "polarised": 5}, "cells_of_the_glass": {"calculated": 6, "passed": 6}}, "estimate_for_four_sheets": {"how": "No such stack was calculated. Four free sheets' edges are placed by the potentials at their outermost sheet's atoms, in the monolayer's line-up. They are from a 6×6 k-mesh, which can widen the gap by about 0.1 eV.", "electron_barrier_ev": 2.115, "hole_barrier_ev": 3.383, "channel_gap_ev": 1.539}, "definitions": "The barrier for holes is the channel's valence edge less the insulator's, and that for electrons is the insulator's conduction edge less the channel's. By our own rule, the glass's valence edge passes over one filled level for every 20 anions, which in oxides usually puts it 0.2 to 0.7 eV under the highest, and with nitrogen can put it further. Its conduction edge passes over up to as many empty levels that are spread over fewer than ten atoms.", "notes_on_the_results": {"caveats": ["The barriers rest on the dipoles of the film's faces, which the potential and the assumed amount of hydrogen set, and the standard errors leave that out. The potential feels no long-range field, and nothing keeps a film unpolarised. So a stack's barriers are for the film's middle, between faces whose own can differ by up to 1 eV in the stacks that count. An insulator that is grown on a sheet may meet it quite differently, and its screening of the sheet's gap isn't included."]}, "run_times": ["r²SCAN and HSE06 on the channel in our DFT code, 2 runs (3 to 12 atoms): 10 to 58 s each on 16 vCPUs (AMD EPYC).", "melt and quench of the film with PET-MAD, 16 runs (155 atoms): 2,540 to 5,944 s each on 4 vCPUs (AMD EPYC).", "relaxation of the sheet on the film with PET-MAD and D3, 16 runs (191 atoms): 430 to 1,486 s each on 4 vCPUs (AMD EPYC, Intel Xeon).", "r²SCAN+rVV10 relaxation of the stack in our DFT code, 16 runs (191 atoms): 97 to 291 s each on 16 vCPUs (AMD EPYC).", "melt, quench and vibrations of the glass with PET-MAD, on its energy's gradient, 6 runs (117 atoms): 4,605 to 6,360 s each on 4 vCPUs (AMD EPYC).", "r²SCAN relaxation of the glass in our DFT code, 6 runs (117 atoms): 74 to 332 s each on 16 vCPUs (AMD EPYC).", "levels of the glass in our DFT code, once with HSE06 and twice with dielectric-dependent PBE0, 6 runs (117 atoms): 200 to 386 s each on 16 vCPUs (AMD EPYC)."]}